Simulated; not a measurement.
{"formula": "NaAg3O2", "space_group": "Ibam", "property": "phonon spectrum", "method": {"name": "harmonic phonons by finite displacements in r²SCAN", "program": "The DFT code for the forces and phonopy 4.13 for the interpolation, with our own scripts for the force constants and sums", "known_error": "In our tests of r²SCAN on insulators without moments, the highest optical frequency at Γ, without any longitudinal shift, was typically 1.3% from the measured one (91 crystals) and the entropy at 298 K 1.2% (62), with nine in ten within about 6 and 4%, but one soft polar mode was 30% too low."}, "notes": ["The force constants are from frozen waves at 5 distinct wavevectors, on a superlattice that is at least 11 Å across.", "The LO–TO splitting is from Born charges and ε∞ found by perturbation theory with r²SCAN.", "The optical frequencies at Γ are without the shift of the longitudinal modes.", "The sums over the modes are given whether or not the crystal survives to each temperature, and leave out anharmonicity and thermal expansion.", "An instability between the calculated wavevectors could be missed, as could a weak one to a uniform strain.", "The Debye temperature is that of a Debye spectrum with the same mean frequency, and can lie far from the usual one, which rests on the sound waves.", "The dispersion's lines are in the reciprocal axes of the conventional cell, and run from Γ up to the wave that doubles the primitive cell. A point with * is interpolated, which is least sure for the lowest branches, and can make a real mode imaginary. At ζ = 0 the longitudinal modes have their shift for that direction.", "Wavevectors q are in the reciprocal axes of the conventional cell. After ≡ comes the shortest equivalent one.", "The remaining notes are on the crystal's structure and ground state.", "r²SCAN puts Cu's and Ag's filled d levels too high, so such a compound's gap is typically 0.8 to 1.5 eV too narrow, and can close."], "values": {"has_imaginary_modes": false, "highest_frequency_cm-1": 544, "optical_frequencies_at_gamma_cm-1": [23, 52, 55, 68, 74, 74, 83, 87, 100, 104, 108, 109, 124, 134, 139, 193, 199, 214, 241, 249, 258, 343, 363, 391, 415, 422, 425, 427, 440, 477, 482, 499, 502], "highest_longitudinal_frequency_at_gamma_cm-1": 544, "frequencies_at_zone_boundary_cm-1": {"q = (0, 0, 1) ≡ (0, 1, 0)": [29, 30, 40, 52, 60, 61, 64, 68, 81, 83, 83, 84, 100, 111, 112, 112, 131, 143, 171, 204, 215, 219, 222, 274, 369, 389, 391, 391, 402, 434, 445, 469, 470, 487, 490, 515], "q = (1/2, 1/2, 0)": [31, 35, 42, 44, 61, 61, 63, 72, 73, 76, 81, 93, 103, 105, 107, 121, 126, 156, 187, 200, 205, 214, 239, 275, 340, 393, 403, 406, 412, 426, 439, 459, 471, 478, 497, 508], "q = (0, 1/2, 1/2)": [38, 38, 47, 47, 70, 70, 79, 79, 83, 83, 89, 89, 94, 94, 102, 102, 117, 117, 212, 212, 225, 225, 239, 239, 364, 364, 407, 407, 423, 423, 460, 460, 483, 483, 485, 485], "q = (1/2, 0, 1/2)": [45, 45, 59, 59, 69, 69, 71, 71, 79, 79, 88, 88, 94, 94, 95, 95, 130, 130, 210, 210, 220, 220, 241, 241, 358, 358, 413, 413, 432, 432, 446, 446, 473, 473, 488, 488]}, "dispersion_cm-1": {"(ζ, 0, 0)": {"ζ = 0": [0, 0, 0, 24, 52, 55, 68, 74, 74, 84, 87, 102, 104, 107, 109, 124, 134, 139, 193, 199, 214, 248, 249, 258, 343, 363, 391, 415, 422, 427, 440, 459, 477, 482, 499, 509], "ζ = 1/2*": [26, 37, 42, 45, 61, 63, 63, 70, 75, 77, 82, 95, 102, 102, 108, 120, 136, 141, 186, 200, 214, 218, 229, 277, 348, 374, 405, 410, 425, 427, 440, 452, 473, 477, 494, 508], "ζ = 1": [29, 30, 40, 52, 60, 61, 64, 68, 81, 83, 83, 84, 100, 111, 112, 112, 131, 143, 171, 204, 215, 219, 222, 274, 369, 389, 391, 391, 402, 434, 445, 469, 470, 487, 490, 515]}, "(0, ζ, 0)": {"ζ = 0": [0, 0, 0, 23, 52, 55, 68, 74, 75, 83, 87, 100, 104, 108, 109, 124, 134, 139, 193, 199, 214, 241, 255, 258, 343, 363, 391, 415, 422, 425, 427, 440, 477, 482, 502, 544], "ζ = 1/2*": [23, 23, 40, 45, 53, 53, 69, 70, 82, 83, 85, 88, 103, 107, 109, 119, 132, 137, 181, 203, 215, 228, 241, 268, 354, 372, 396, 404, 411, 423, 439, 464, 473, 477, 495, 533], "ζ = 1": [29, 30, 40, 52, 60, 61, 64, 68, 81, 83, 83, 84, 100, 111, 112, 112, 131, 143, 171, 204, 215, 219, 222, 274, 369, 389, 391, 391, 402, 434, 445, 469, 470, 487, 490, 515]}, "(0, 0, ζ)": {"ζ = 0": [0, 0, 0, 23, 52, 55, 68, 74, 74, 83, 87, 100, 104, 107, 109, 124, 134, 139, 193, 200, 214, 241, 249, 258, 343, 363, 391, 415, 422, 425, 427, 440, 482, 499, 502, 520], "ζ = 1/2*": [28, 44, 48, 55, 63, 74, 76, 76, 80, 87, 88, 88, 92, 98, 103, 108, 111, 121, 209, 214, 223, 230, 236, 240, 363, 366, 400, 405, 428, 440, 446, 454, 475, 483, 485, 497], "ζ = 1": [29, 30, 40, 52, 60, 61, 64, 68, 81, 83, 83, 84, 100, 111, 112, 112, 131, 143, 171, 204, 215, 219, 222, 274, 369, 389, 391, 391, 402, 434, 445, 469, 470, 487, 490, 515]}}, "density_of_states": {"bin_width_cm-1": 40, "percent_of_modes": [5, 21, 19, 5, 2, 12, 3, 0, 2, 4, 11, 9, 7, 0]}, "mean_frequency_cm-1": 223, "mean_frequency_by_element_cm-1": {"Na": 223, "Ag": 105, "O": 399}, "debye_temperature_of_the_mean_frequency_K": 427, "widest_gap_cm-1": 62, "branch_groups": [{"branches": 18, "range_cm-1": [0, 156], "kinetic_energy_percent": {"Ag": 91}}, {"branches": 6, "range_cm-1": [171, 278], "kinetic_energy_percent": {"Na": 86}}, {"branches": 12, "range_cm-1": [340, 544], "kinetic_energy_percent": {"O": 89}}], "zero_point_energy_meV_per_atom": 41.4, "vibrational_free_energy_meV_per_atom": {"50 K": 40, "100 K": 35, "200 K": 15, "298 K": -14, "600 K": -145, "1000 K": -377}, "vibrational_entropy_J_per_K_mol_atoms": {"50 K": 5.7, "100 K": 13.3, "200 K": 24.7, "298 K": 33.0, "600 K": 49.2, "1000 K": 61.7}, "isochoric_heat_capacity_J_per_K_mol_atoms": {"50 K": 8.4, "100 K": 13.6, "200 K": 19.4, "298 K": 21.9, "600 K": 24.1, "1000 K": 24.6}, "isochoric_specific_heat_at_298_K_J_per_g_K": 0.347, "mean_on_site_force_constant_N_per_m": {"Na": 73, "Ag": 126, "O": 162}, "rms_displacement_along_one_axis_at_298_K_Å": {"Na": 0.12, "Ag": 0.132, "O": 0.122}, "rms_displacement_along_one_axis_at_0_K_Å": {"Na": 0.062, "Ag": 0.047, "O": 0.06}, "rms_displacement_by_axis_at_298_K_Å": {"Na": {"a": 0.131, "b": 0.119, "c": 0.107}, "Ag": {"a": 0.135, "b": 0.139, "c": 0.122}, "O": {"a": 0.132, "b": 0.119, "c": 0.115}}}, "structure": {"cell": {"a": 6.115, "b": 10.451, "c": 5.953}, "sites": [["Na", "4a", 0, 0, 0.25], ["Ag", "4d", 0.5, 0, 0], ["Ag", "8e", 0.25, 0.25, 0.25], ["O", "8j", 0.2107, 0.1103, 0]], "relaxed_in": "r²SCAN", "starting_structure": "a measured one from the Crystallography Open Database"}, "ground_state": {"method": "r²SCAN", "program": "dft", "energy_above_hull_meV_per_atom": 0, "magnetic_order": "none"}, "notes_on_the_results": {"notes": ["The zone's boundary is listed only where a wave doubles the cell. The softest mode there has 91% of its kinetic energy on Ag, and moves the atoms mostly along c. Ag moves furthest."]}, "run_times": {"this_property": ["r²SCAN single point, 36 runs: from 23 s (12 atoms, 256 k-points) to 4.8 min (24 atoms, 128 k-points) on 4 vCPUs, summing to 72 min.", "r²SCAN single point, 12 runs: from 18 s (12 atoms, 256 k-points) to 63 s (24 atoms, 128 k-points) on 16 vCPUs, summing to 8.1 min.", "r²SCAN single point, 5 runs (24 atoms, 128 k-points): 4 s each on one H100 GPU, summing to 18 s.", "r²SCAN DFPT permittivity and Born charges with their ground state (12 atoms, 128 k-points, further k-points of its own for the field's response): 73 s on 4 vCPUs (AMD EPYC 9R45).", "phonopy, phonon spectrum and thermal properties from given force constants (12 atoms): 10 s on 4 vCPUs (Intel Xeon).", "phonopy, phonon density of states from given force constants (12 atoms): 2 s on 4 vCPUs (AMD EPYC).", "phonopy, phonon dispersion from given force constants (12 atoms): 2 s on 4 vCPUs (Intel Xeon).", "Together these used 7.1 vCPU-hours and 18 s of an H100."]}}